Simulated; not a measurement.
{"formula": "Ti2Te", "space_group": "Pnnm", "property": "electric field gradients and quadrupole couplings", "method": {"name": "r²SCAN", "program": "dft", "known_error": "In our tests on 74 crystals, none a known magnet or with a U, 83 quadrupole couplings lay typically 10% from the measured ones, but small ones can be far off, and in four salts with nearly degenerate d orbitals Fe's Mössbauer splittings were mostly 1.6 to 3 times too large."}, "notes": ["The gradients are for atoms at rest. Vzz is the tensor's principal value of largest size. A coupling is the size of eQVzz/h, for the isotope's tabulated quadrupole moment Q (Stone, IAEA, INDC(NDS)-0833, 2021). A site's number counts its element's sites in the structure's order.", "Spin–orbit coupling is left out, which can move the gradients at and beside Te. In our tests it moved some heavy elements' by next to nothing, and Bi's in Bi₂Se₃ by over half.", "The gradients are those of the magnetic state, whose order, uneven filling of the orbitals or slight distortion can give a site a gradient or an asymmetry that the structure's symmetry forbids. Where it makes a site's atoms differ, the largest is given. An NQR line leaves out the hyperfine field of that order, which would split it."], "caution": "Some of these results are doubtful; see the notes after them.", "values": {"sites": {"Ti1": {"Vzz_1e21_V_per_m2": 2.87, "asymmetry": 0.55, "Vzz_axis": "at 18° to its shortest bond (to Te)", "isotope": "49Ti", "quadrupole_coupling_size_MHz": 17.2, "highest_NQR_line_MHz": 3.56}, "Ti2": {"Vzz_1e21_V_per_m2": -3.29, "asymmetry": 0.63, "Vzz_axis": "at 62° to its shortest bond (to Te)", "isotope": "49Ti", "quadrupole_coupling_size_MHz": 19.6, "highest_NQR_line_MHz": 4.03}, "Ti3": {"Vzz_1e21_V_per_m2": -2.74, "asymmetry": 0.31, "Vzz_axis": "at 82° to its shortest bond (to Te)", "isotope": "49Ti", "quadrupole_coupling_size_MHz": 16.4, "highest_NQR_line_MHz": 3.48}, "Ti4": {"Vzz_1e21_V_per_m2": -1.69, "asymmetry": 0.6, "Vzz_axis": "at 51° to its shortest bond (to Te)", "isotope": "49Ti", "quadrupole_coupling_size_MHz": 10.1, "highest_NQR_line_MHz": 2.08}, "Ti5": {"Vzz_1e21_V_per_m2": 2.99, "asymmetry": 0.23, "Vzz_axis": "towards a neighbouring Te", "isotope": "49Ti", "quadrupole_coupling_size_MHz": 17.9, "highest_NQR_line_MHz": 3.81}, "Ti6": {"Vzz_1e21_V_per_m2": 0.75, "asymmetry": 0.54, "Vzz_axis": "along c", "isotope": "49Ti", "quadrupole_coupling_size_MHz": 4.47, "highest_NQR_line_MHz": 0.929}, "Te1": {"Vzz_1e21_V_per_m2": 5.96, "asymmetry": 0.66}, "Te2": {"Vzz_1e21_V_per_m2": 4.51, "asymmetry": 0.17}, "Te3": {"Vzz_1e21_V_per_m2": -8.62, "asymmetry": 0.55}}}, "structure": {"cell": {"a": 12.319, "b": 15.246, "c": 3.695}, "sites": [["Ti", "4g", 0.027, 0.102, 0], ["Ti", "4g", 0.08, 0.5709, 0], ["Ti", "4g", 0.3165, 0.6994, 0], ["Ti", "4g", 0.3729, 0.4794, 0], ["Ti", "4g", 0.4027, 0.9267, 0], ["Ti", "4g", 0.3958, 0.2327, 0], ["Te", "4g", 0.0605, 0.2892, 0], ["Te", "4g", 0.1934, 0.8503, 0], ["Te", "4g", 0.2558, 0.0802, 0]], "relaxed_in": "r²SCAN", "starting_structure": "a guess, made by putting other elements into a known structure and scaling its cell"}, "ground_state": {"method": "r²SCAN", "program": "dft", "energy_above_hull_meV_per_atom": 68, "magnetic_order": "antiferromagnetic"}, "notes_on_the_results": {"notes": ["At Te1, Te2 and Te3, a coarser mesh of k-points may change the gradient by up to a quarter, or by 0.04 × 10²¹ V/m² where it is small.", "The remaining notes are on the crystal's structure and ground state.", "The crystal's relaxation moved far from the starting structure.", "Another structure of this formula, one built by analogy with a form of Hf₂Te, in space group C2/m, lies 34 meV per atom below the crystal.", "DFT often gives a metal weak moments that the real one lacks, so this one's may not be real."]}, "run_times": {"this_property": ["r²SCAN single point with electric field gradients, 2 runs (36 atoms, spin-polarised): 13 min (108 k-points) and 23 min (168 k-points) on 16 vCPUs (Intel Xeon)."]}}